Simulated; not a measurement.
{"material": "amorphous SiO₂/largely crystalline HfO₂ with an oxide layer of 75% Al and 25% Ag", "family": "dipole layers between amorphous silica and largely crystalline hafnia", "design": {"dopant": "Al", "codopant": "Ag", "share": 25}, "added_cations_1e14_per_cm2": {"Ag": 1.81, "Al": 5.44}, "method": "Learned potentials made this structure. NEP89 quenched the two films, and PET-MAD relaxed them, and then, with every mass set to 25 u, melted the middle of the stack at 5000 K, held it at 3200 K for 4.5 ps, cooled it to 1400 K in 9 ps and then to 100 K, and relaxed it. r²SCAN at 500 eV (PAW, Γ point, dipole correction) then relaxed it for up to 12 steps, towards 0.12 eV/Å. Atoms tagged 0 stayed where the potentials put them, and those tagged 2 moved as one body. The undoped stacks' and crystalline oxides' values were calculated beforehand in the DFT code, with the same PAW files. A threshold shift is the vacuum step of a blank, which is the same stack with a layer of HfO₂, less this stack's.", "check_against_measurements": "This method missed its check: for six elements, differences between mean shifts were 0.32 V off, where 0.25 was allowed and predicting no change gives 0.44. That supports a large change's direction, and not its size. The other quantities are unchecked. No measured shift was compared for Ag. Measured with Al alone, in other stacks: +40 mV for each 10¹⁴/cm² (Suarez-Segovia et al., IEEE Electron Device Letters), and +0.12 V for 0.56 nm of its oxide (Zheng et al., IEEE Transactions on Electron Devices, 2022).", "limits": "There is no silicon channel, gate metal or fixed charge, and the layer was put at the interface by hand. The potentials have no explicit long-range electrostatics. PET-MAD's energies favour large dipoles more than r²SCAN's do, so it probably exaggerates differences between layers. The slab's free faces can set its gap. The melt's height is fixed by an assumed volume for each oxide, which the added thickness mostly repeats.", "note": "This is one small glass. Its step scatters from glass to glass by 0.6 to 1.2 V, depending on the layer, so only the mean of many is a prediction. A state's shares are as the DFT code divides it among the atoms, and another division would give other shares.", "zero_of_the_shifts": "The blank only adds HfO₂ to HfO₂, which should shift nothing, yet its vacuum step lies 0.26 ± 0.05 V from that of the stack with no layer, for an unknown cause. So the zero of these shifts is unsure by about that much, and those from the blank were mostly more negative than the measured ones.", "threshold_shift_of_all_cells_V": {"mean": -0.353, "standard_error": 0.078, "cells": 125, "mean_from_the_stack_with_no_layer": -0.095}, "r2SCAN": {"vacuum_step_hafnia_less_silica_eV": -0.02, "slab_gap_eV": 3.469, "highest_filled_state_shares": {"O": 0.95, "Si": 0.0, "Hf": 0.05, "Al": 0.0, "Ag": 0.0}, "lowest_empty_state_shares": {"O": 0.52, "Si": 0.08, "Hf": 0.08, "Al": 0.03, "Ag": 0.3}, "threshold_shift_V": -0.948, "largest_force_left_eV_per_angstrom": 0.073, "dopants": {"Ag": {"effective_coordination_number": 3.11, "oxygen_bond_angstrom": 2.282, "share_of_its_oxygens_on_Si": 0.71, "share_of_its_oxygens_on_Hf": 0.57}, "Al": {"effective_coordination_number": 3.69, "oxygen_bond_angstrom": 1.75, "share_of_its_oxygens_on_Si": 0.38, "share_of_its_oxygens_on_Hf": 0.62}}, "Si_O_Si_bridges": 41, "oxygens_on_one_Si": 14, "O_O_bonds": 0}, "structure_from_the_learned_potentials": {"cell_angstrom": [10.5, 10.5, 29.0], "elements": "O O O Si O O Si O O Si Si Si O O Si Si O Si O Si O Si Si Si O O Si O Si O O O Si Si O O Si O O Si O O Si O O O O O O O O O O Si O Si Si O O Si O O O O O O O O Si O O O O Hf Hf O O O O O O O O Hf Hf O O Hf O O O Hf O O O O Hf Hf O O O O Hf O Hf O O O Hf O Hf Hf O O O O O Hf Hf Hf O O O Hf Hf O O Hf O Hf O O O Hf O Hf O O O O Hf O Hf O Al O O O O Ag Al O Al Al O Al Ag O O O O Al", "tags": "011011110011110001000010000011011101011110111101000011001110011110001010212112212221211212111111112222111222212212111221122122111222221121122211111111111111111111", "positions_angstrom": [[9.99, 1.163, 5.503], [6.605, 5.874, 17.29], [5.9, 8.404, 17.243], [6.334, 0.602, 7.292], [10.064, 8.504, 9.493], [5.696, 6.767, 15.012], [7.1, 6.942, 14.141], [9.618, 0.738, 9.766], [8.33, 4.993, 7.995], [7.31, 4.896, 9.259], [0.332, 1.706, 9.348], [4.566, 8.523, 10.085], [8.129, 9.69, 10.964], [0.274, 2.953, 10.384], [10.016, 8.405, 7.883], [2.273, 7.023, 7.113], [2.165, 5.665, 6.215], [6.06, 6.175, 11.26], [5.89, 4.426, 8.579], [10.462, 2.546, 6.292], [2.137, 4.033, 8.284], [7.879, 7.685, 6.069], [3.073, 4.567, 12.247], [8.198, 4.75, 6.378], [9.816, 9.944, 7.382], [5.176, 10.099, 6.74], [4.969, 8.501, 6.962], [7.59, 0.715, 6.274], [7.888, 3.904, 14.481], [7.16, 6.322, 10.012], [8.616, 7.689, 7.507], [5.903, 4.548, 11.152], [9.933, 4.309, 10.599], [9.663, 9.787, 10.45], [2.608, 6.528, 8.638], [8.284, 3.9, 10.241], [9.007, 10.452, 6.057], [3.217, 2.964, 12.263], [2.768, 5.006, 10.719], [6.852, 0.056, 10.306], [0.558, 9.742, 11.353], [3.49, 7.952, 6.518], [5.586, 6.896, 16.659], [8.843, 0.693, 14.284], [6.75, 1.553, 10.882], [2.802, 0.446, 11.993], [8.546, 9.016, 5.306], [9.797, 4.927, 12.043], [6.987, 0.029, 8.658], [0.841, 7.789, 7.162], [8.214, 6.169, 5.536], [1.482, 3.083, 5.931], [4.798, 7.137, 10.888], [2.449, 1.721, 12.971], [6.249, 7.796, 6.224], [5.566, 3.624, 7.18], [1.96, 5.221, 9.366], [6.768, 6.772, 12.582], [1.693, 0.828, 9.574], [2.477, 4.132, 6.699], [10.492, 2.224, 7.874], [4.604, 1.837, 16.852], [5.518, 9.701, 10.678], [2.997, 9.041, 10.235], [4.197, 5.406, 13.026], [5.664, 2.043, 7.493], [4.088, 3.887, 6.552], [4.992, 8.235, 8.551], [2.044, 10.252, 10.769], [6.736, 4.058, 6.132], [0.332, 5.394, 9.7], [9.41, 3.754, 5.948], [3.639, 0.306, 21.68], [10.238, 0.678, 20.144], [2.227, 5.562, 22.165], [1.204, 2.061, 20.147], [2.237, 5.462, 20.024], [8.848, 2.064, 23.645], [8.85, 9.06, 23.646], [1.218, 6.002, 15.45], [1.112, 0.313, 21.88], [6.363, 3.814, 21.88], [0.79, 9.064, 23.692], [3.262, 5.805, 14.818], [10.144, 0.312, 23.272], [3.082, 1.334, 14.403], [2.748, 7.775, 14.358], [2.228, 9.062, 22.166], [10.396, 7.34, 13.672], [8.849, 5.564, 23.648], [8.28, 0.808, 17.221], [8.597, 3.818, 19.557], [7.2, 3.261, 15.763], [9.506, 3.551, 14.49], [7.537, 5.524, 20.018], [0.858, 1.919, 13.071], [1.184, 3.92, 19.312], [6.54, 2.014, 17.152], [8.891, 7.307, 21.688], [3.598, 9.06, 23.638], [8.892, 0.308, 21.689], [0.789, 2.064, 23.693], [1.372, 9.338, 17.877], [3.396, 8.8, 18.406], [10.477, 5.377, 13.917], [6.364, 0.315, 21.88], [3.638, 3.81, 21.682], [1.11, 3.812, 21.877], [4.891, 7.312, 23.267], [10.104, 5.283, 19.55], [7.479, 9.064, 22.173], [2.226, 2.064, 22.165], [7.827, 9.146, 20.031], [6.037, 2.063, 23.694], [6.769, 3.487, 18.57], [8.962, 8.028, 17.971], [9.92, 3.139, 18.158], [4.891, 0.312, 23.266], [10.144, 3.812, 23.271], [2.679, 2.317, 16.272], [0.357, 9.207, 19.973], [1.113, 7.312, 21.879], [6.364, 7.314, 21.882], [4.572, 10.172, 17.182], [4.891, 3.812, 23.266], [6.038, 5.562, 23.694], [5.942, 0.303, 18.439], [7.548, 9.445, 18.183], [4.806, 5.924, 19.359], [7.478, 2.064, 22.172], [3.596, 2.061, 23.636], [3.598, 5.564, 23.637], [0.791, 5.562, 23.692], [10.143, 7.312, 23.271], [2.232, 3.541, 17.781], [9.866, 7.387, 19.578], [3.64, 7.308, 21.681], [8.506, 1.891, 20.052], [1.169, 7.343, 18.504], [8.888, 3.811, 21.689], [7.478, 5.563, 22.174], [6.038, 9.065, 23.693], [3.202, 6.788, 18.796], [0.517, 1.861, 15.866], [10.155, 1.827, 14.311], [2.646, 0.314, 17.122], [8.084, 5.602, 14.489], [0.744, 8.938, 16.112], [6.214, 0.103, 15.727], [0.547, 7.26, 11.495], [6.914, 3.157, 11.497], [1.786, 5.012, 13.162], [7.63, 10.124, 14.817], [9.896, 1.65, 17.198], [3.256, 3.924, 15.304], [1.077, 7.756, 14.934], [3.402, 9.732, 14.378], [7.29, 3.325, 13.137], [3.968, 6.524, 16.802], [7.677, 8.396, 14.518], [0.08, 0.408, 18.198], [6.249, 5.211, 18.856]]}, "structure_after_r2SCAN": {"cell_angstrom": [10.5, 10.5, 29.0], "elements": "O O O Si O O Si O O Si Si Si O O Si Si O Si O Si O Si Si Si O O Si O Si O O O Si Si O O Si O O Si O O Si O O O O O O O O O O Si O Si Si O O Si O O O O O O O O Si O O O O Hf Hf O O O O O O O O Hf Hf O O Hf O O O Hf O O O O Hf Hf O O O O Hf O Hf O O O Hf O Hf Hf O O O O O Hf Hf Hf O O O Hf Hf O O Hf O Hf O O O Hf O Hf O O O O Hf O Hf O Al O O O O Ag Al O Al Al O Al Ag O O O O Al", "tags": "011011110011110001000010000011011101011110111101000011001110011110001010212112212221211212111111112222111222212212111221122122111222221121122211111111111111111111", "positions_angstrom": [[9.99, 1.163, 5.503], [6.88, 5.565, 17.335], [6.177, 8.101, 17.37], [6.334, 0.602, 7.292], [10.073, 8.482, 9.49], [5.867, 6.528, 15.115], [7.237, 6.721, 14.201], [9.638, 0.711, 9.756], [8.33, 4.993, 7.995], [7.31, 4.896, 9.259], [0.349, 1.684, 9.344], [4.593, 8.499, 10.1], [8.147, 9.667, 10.953], [0.303, 2.917, 10.39], [10.016, 8.405, 7.883], [2.273, 7.023, 7.113], [2.165, 5.665, 6.215], [6.109, 6.14, 11.299], [5.89, 4.426, 8.579], [10.462, 2.546, 6.292], [2.137, 4.033, 8.284], [7.879, 7.685, 6.069], [3.156, 4.46, 12.26], [8.198, 4.75, 6.378], [9.816, 9.944, 7.382], [5.176, 10.099, 6.74], [4.969, 8.501, 6.962], [7.59, 0.715, 6.274], [8.01, 3.672, 14.525], [7.173, 6.322, 10.02], [8.616, 7.689, 7.507], [5.975, 4.511, 11.145], [9.976, 4.283, 10.633], [9.682, 9.763, 10.448], [2.608, 6.528, 8.638], [8.329, 3.916, 10.239], [9.007, 10.452, 6.057], [3.337, 2.855, 12.262], [2.827, 4.943, 10.73], [6.871, 0.04, 10.304], [0.579, 9.71, 11.345], [3.49, 7.952, 6.518], [5.822, 6.6, 16.781], [9.066, 0.44, 14.394], [6.791, 1.538, 10.861], [2.866, 0.361, 11.965], [8.546, 9.016, 5.306], [9.871, 4.835, 12.104], [6.987, 0.029, 8.658], [0.841, 7.789, 7.162], [8.214, 6.169, 5.536], [1.482, 3.083, 5.931], [4.86, 7.133, 10.936], [2.601, 1.605, 13.003], [6.249, 7.796, 6.224], [5.566, 3.624, 7.18], [1.995, 5.21, 9.395], [6.846, 6.642, 12.642], [1.706, 0.791, 9.561], [2.477, 4.132, 6.699], [10.492, 2.224, 7.874], [4.865, 1.535, 16.983], [5.534, 9.691, 10.677], [3.014, 8.992, 10.212], [4.285, 5.286, 13.054], [5.664, 2.043, 7.493], [4.088, 3.887, 6.552], [4.992, 8.235, 8.551], [2.069, 10.209, 10.754], [6.736, 4.058, 6.132], [0.374, 5.383, 9.749], [9.41, 3.754, 5.948], [4.023, -0.053, 21.845], [10.604, 0.329, 20.309], [2.611, 5.204, 22.33], [1.576, 1.706, 20.305], [2.615, 5.112, 20.172], [9.232, 1.706, 23.81], [9.234, 8.701, 23.811], [1.362, 5.712, 15.54], [1.496, -0.045, 22.045], [6.747, 3.456, 22.045], [1.174, 8.705, 23.857], [3.433, 5.58, 14.925], [10.528, -0.046, 23.437], [3.298, 1.155, 14.391], [2.858, 7.543, 14.53], [2.612, 8.704, 22.33], [10.518, 7.11, 13.83], [9.233, 5.206, 23.812], [8.586, 0.533, 17.348], [8.95, 3.469, 19.713], [7.322, 2.98, 15.782], [9.628, 3.312, 14.563], [7.892, 5.192, 20.147], [1.017, 1.809, 13.18], [1.547, 3.564, 19.468], [6.827, 1.71, 17.236], [9.275, 6.949, 21.853], [3.982, 8.702, 23.803], [9.276, -0.05, 21.854], [1.173, 1.705, 23.858], [1.676, 9.011, 18.019], [3.698, 8.531, 18.606], [10.604, 5.137, 14.009], [6.748, -0.043, 22.045], [4.022, 3.451, 21.847], [1.494, 3.454, 22.042], [5.275, 6.954, 23.432], [10.467, 4.937, 19.723], [7.863, 8.705, 22.338], [2.61, 1.705, 22.33], [8.14, 8.855, 20.192], [6.421, 1.704, 23.858], [7.156, 3.19, 18.642], [9.232, 7.659, 18.156], [10.281, 2.813, 18.326], [5.275, -0.047, 23.43], [10.528, 3.454, 23.436], [2.974, 2.021, 16.342], [0.688, 8.855, 20.105], [1.497, 6.954, 22.044], [6.748, 6.956, 22.047], [4.871, 9.872, 17.34], [5.275, 3.454, 23.431], [6.422, 5.204, 23.859], [6.27, 0.019, 18.555], [7.871, 9.135, 18.355], [5.193, 5.639, 19.422], [7.862, 1.705, 22.337], [3.98, 1.702, 23.801], [3.982, 5.206, 23.802], [1.175, 5.203, 23.857], [10.527, 6.953, 23.436], [2.555, 3.148, 17.918], [10.206, 7.016, 19.725], [4.024, 6.95, 21.846], [8.872, 1.541, 20.2], [1.501, 7.003, 18.624], [9.272, 3.453, 21.854], [7.862, 5.205, 22.339], [6.422, 8.706, 23.858], [3.546, 6.503, 19.012], [0.755, 1.597, 15.972], [10.347, 1.613, 14.444], [2.929, -0.064, 17.1], [8.198, 5.371, 14.526], [0.892, 8.635, 16.307], [6.475, -0.169, 15.865], [0.51, 7.241, 11.654], [6.983, 3.122, 11.508], [1.88, 4.821, 13.199], [7.858, 9.865, 14.919], [10.214, 1.334, 17.358], [3.417, 3.698, 15.395], [1.193, 7.471, 15.114], [3.384, 9.53, 14.465], [7.411, 3.188, 13.14], [4.203, 6.252, 16.94], [7.858, 8.156, 14.568], [0.411, 0.096, 18.348], [6.641, 4.915, 18.935]]}, "run_times": ["melt and quench of 2 cells with the learned potential PET-MAD, 64 runs (162 atoms): 2,179 to 6,500 s each on 4 vCPUs (AMD EPYC, Intel Xeon).", "r²SCAN relaxation, 127 runs (162 atoms): 92 to 948 s each on 16 vCPUs (AMD EPYC, Intel Xeon).", "HSE06 single point, 4 runs (162 atoms): 328 to 1,134 s each on 16 vCPUs (AMD EPYC, Intel Xeon)."]}